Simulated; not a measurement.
{"formula": "CrNi2", "space_group": "Cmcm", "property": "relaxed structure and formation energy", "method": {"name": "r²SCAN", "program": "dft", "known_error": "On magnetic metals in our tests, it missed measured formation enthalpies by 0.08 eV per atom and volumes by 2% on average. Its competing phases and elements may have used any of our builds. Put on one zero, their energies agreed within 0.13 meV per atom in nine of ten, but about one magnetic run in fifty ended in another state."}, "notes": ["A learned potential took the relaxation's first steps, and DFT finished it. No distortion of lower symmetry was looked for, except any that an order of spins or orbitals brings, so the crystal may be unstable against one.", "The hull is built from a list of measured and predicted phases of these elements, in the same method. Most of those were relaxed by a learned potential and then loosely by DFT, which in a few left the potential's cell as it was.", "In our tests the cohesive energies of 22 transition metals missed by 0.4 eV per atom on average, and a compound carries its elements' errors in proportion.", "The states at the Fermi level are averaged over about 0.1 eV.", "A label such as Ni1 counts that element's sites, in the structure's order.", "The formation energy is relative to antiferromagnetic bcc Cr and ferromagnetic fcc Ni.", "r²SCAN puts the magnetic metals Cr, Fe and Co too low in energy beside many of their compounds, so one that has been made can seem unstable, most of all where that element is among its competing phases. In our tests, the formation energies of CoSb, Co₂P, Zr₂Co, HfCo₂, FeGe, FeSi and Cr₃Si lay about 0.1 to 0.2 eV per atom above measured ones, but those of Pt's alloys with Cr or Fe (CrPt₃, FePt, FePt₃ and Fe₃Pt) lay about as far below.", "r²SCAN can give a metal moments that are too large, or that the real one lacks, and can choose the wrong order."], "caution": "Some of these results are doubtful; see the notes after them.", "structure": {"cell": {"a": 2.491, "b": 13.167, "c": 4.059}, "sites": [["Cr", "4c", 0, 0.1138, 0.25], ["Ni", "4c", 0, 0.4477, 0.25], ["Ni", "4c", 0, 0.78, 0.25]], "relaxed_in": "r²SCAN", "before_relaxation": {"source": "a calculated one from the Alexandria database", "space_group": "Cmcm", "cell": {"a": 2.463, "b": 13.153, "c": 4.053}, "sites": [["Cr", "4c", 0, 0.1139, 0.25], ["Ni", "4c", 0, 0.4483, 0.25], ["Ni", "4c", 0, 0.7809, 0.25]]}}, "values": {"formation_energy_eV_per_atom": 0.038, "energy_above_hull_meV_per_atom": 38, "cohesive_energy_eV_per_atom": 4.23, "band_gap_eV": 0.0, "states_at_fermi_level_per_eV_per_atom": 1.16, "unenhanced_sommerfeld_coefficient_mJ_per_K2_per_mol_of_atoms": 2.73, "density_g_per_cm3": 8.45, "volume_Å3_per_atom": 11.09, "magnetic_order": "antiferromagnetic", "kind_of_order_is_decided_in_this_method": true, "net_moment_μB_per_formula_unit": 0.0, "dimensions_of_bonding": 3, "is_polar": false, "nearest_neighbours_Å": {"Ni–Ni": 2.45, "Cr–Ni": 2.46}, "neighbours": {"Cr": "10 Ni (2 at 2.46 and 8 at 2.52 Å) and 2 Cr at 2.49 Å [anticuboctahedron]", "Ni1": "6 Ni (2 at 2.45, 2 at 2.49 and 2 at 2.53 Å) and 6 Cr at 2.52 Å [anticuboctahedron]", "Ni2": "4 Cr (2 at 2.46 and 2 at 2.52 Å) and 8 Ni (2 at 2.49, 4 at 2.51 and 2 at 2.53 Å) [anticuboctahedron]"}, "lowest_mixture_of_other_formulas": [{"formula": "Ni", "share_of_atoms": 0.667}, {"formula": "Cr", "share_of_atoms": 0.333}], "energy_above_that_mixture_meV_per_atom": 38}, "notes_on_the_results": {"notes": ["Another structure of this formula, one from the Materials Project in space group Immm, lies 26 meV per atom below the crystal. That structure has a formation energy of 0.012 eV per atom and 11.1 Å³ per atom, and is listed with 3 atoms in its primitive cell. On its own mesh of k-points, that structure's gap is zero in r²SCAN.", "In its magnetic order, a distortion shifts atoms by up to 0.01 Å, which is averaged out in the structure that is given."]}, "run_times": {"relaxation_and_ground_state": ["The learned potential PET-OMat, first guess at the structure, which DFT may not use (6 atoms): 9 s on 4 vCPUs (Intel Xeon).", "r²SCAN single point, 20 runs (6 atoms): from 9 s (864 k-points, light settings) to 76 s (864 k-points, spin-polarised, light settings) on 4 vCPUs, summing to 11 min.", "r²SCAN single point, 20 runs (spin-polarised): from 12 s (12 atoms, 432 k-points, light settings) to 43 s (24 atoms, 200 k-points, light settings) on 16 vCPUs (AMD EPYC), summing to 7.0 min.", "r²SCAN relaxation, 10 runs (spin-polarised): from 12 s (6 atoms, 540 k-points, 5 steps) to 66 s (24 atoms, 150 k-points, 6 steps) on 16 vCPUs (AMD EPYC), summing to 4.2 min.", "r²SCAN single point with band energies, 2 runs (12 atoms, 800 k-points, spin-polarised): 35 s (bands at 232 k-points) and 36 s (bands at 233 k-points) on 16 vCPUs (AMD EPYC).", "Together these used 4.1 vCPU-hours."]}}